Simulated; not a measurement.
{"formula": "Y2O3", "space_group": "Ia-3", "property": "the thermal expansion, the Grüneisen parameter, and the volume and bulk modulus when warm", "method": {"name": "quasi-harmonic phonons, starting from the crystal as relaxed in r²SCAN", "program": "The DFT code; the learned potential PET-OMAD; the learned potential PET-MAD; the learned potential PET-OMat", "settings": {"functional": "PBEsol", "axes": false}, "run_in": "PBEsol", "by_quantity": ["bulk modulus: PBEsol, Reuss's bound at 300 K, on the crystal relaxed again in that", "Grüneisen parameter, linear thermal expansion: PBEsol, quasi-harmonic to first order, at 300 K, on the crystal relaxed again in that", "heat capacity: PBEsol, quasi-harmonic to first order, at constant pressure, with the electrons' part, if any, at 300 K, on the crystal relaxed again in that", "mean linear thermal expansion: PBEsol, quasi-harmonic to first order, on the crystal relaxed again in that"], "in_general": "Phonons at a few wavevectors are calculated with the crystal pulled and pushed, after relaxing it in the chosen functional. Grüneisen's relation gives the expansion, at the volume of 0 K. Further anharmonicity and magnetic disorder are left out. For 50 simple crystals at 300 K, PBEsol and r²SCAN were typically 5–10% off measurement, and one time in ten a quarter off (Adachi, 2009; Corruccini and Gniewek, 1961; others). The DFT code gives the forces and stresses. Our own scripts take the compliance and the phonons by finite differences, and sum over the modes. Learned potentials, on structures that they relaxed, usually guide the choice of wavevectors and swelling.", "caveats": ["Learned potentials only chose its wavevectors and screened its stability.", "This first-order formula was chosen here over the full quasi-harmonic one because it matched measured expansions better, and this crystal may have been among those compared."]}, "caution": "Some of these results are doubtful; see the notes after them.", "structure": {"cell": {"a": 10.61}, "sites": [["Y", "8a", 0, 0, 0], ["Y", "24d", 0.2825, 0, 0.25], ["O", "48e", 0.0983, 0.1408, 0.6299]], "relaxed_in": "r²SCAN", "starting_structure": "a measured one from the Crystallography Open Database"}, "values": {"mean_linear_thermal_expansion_at_300_K_by_PBEsol_in_10⁻⁶/K": 6.8, "mean_linear_thermal_expansion_from_300_to_1000_K_by_PBEsol_in_10⁻⁶/K": 8.0, "mean_Grüneisen_parameter_at_300_K_by_PBEsol": 1.29, "thermal_pressure_coefficient_at_300_K_by_PBEsol_in_MPa/K": 2.96, "Reuss_bulk_modulus_at_300_K_by_PBEsol_in_GPa": "143.6 (and 148.8 at 0 K without vibrations)", "heat_capacity_at_constant_pressure_at_300_K_by_PBEsol_in_J/(K·mol_of_atoms)": 20.5, "volume_at_300_K_with_vibrations_by_PBEsol_in_Å³_per_atom": "14.79 (and 14.65 without them)", "mean_linear_thermal_expansion_at_300_K_in_the_full_quasi-harmonic_approximation_by_PBEsol_in_10⁻⁶/K": 7.0, "share_of_the_positive_part_of_the_expansion_at_300_K_that_modes_with_a_negative_Grüneisen_parameter_cancel_by_PBEsol_in_%": 2}, "notes_on_the_results": {"notes": ["Thermal expansion, quasi-harmonic to first order, in the DFT code with PBEsol, after relaxing the crystal again in that method, to 14.65 Å³ per atom. The phonons are frozen waves at one special wavevector, in a supercell of 80 atoms, with the crystal pulled and pushed by up to 0.8%. The wavevectors were chosen by the learned potentials PET-OMAD and PET-MAD, which give 6.9 and 6.6 × 10⁻⁶/K for the mean coefficient, on structures that the potentials relaxed and DFT didn't. In our tests on smaller cells such a set typically missed a denser one's mean coefficient by 1%, and one time in ten by 4%.", "At 300 K the mean linear coefficient is 6.8 × 10⁻⁶/K. The mean coefficient is 2.1 at 100 K, 5.3 at 200 K, 7.5 at 400 K, 7.8 at 500 K, 8.2 at 700 K, 8.4 at 1000 K and 8.5 at 1300 K, and averages 8.0 from 300 to 1000 K. The modes and the stiffness are kept as at 0 K, so a real crystal's coefficient usually rises further when hot.", "At 300 K the coefficient is the mean Grüneisen parameter, 1.29, times the heat capacity, 2.29 J/(K cm³), over three times the bulk modulus, 145.3 GPa by Reuss's bound, all at the volume that zero-point motion gives at 0 K. The first two multiply to the thermal pressure coefficient, by which the pressure rises at fixed volume: 2.96 MPa/K. The full quasi-harmonic approximation, which lets the crystal soften as it swells and here, as a simplification, takes each frequency as a straight line in the strain, gives 7.0 × 10⁻⁶/K, and in insulators tends to overshoot.", "The lowest third of the modes, at 158 cm⁻¹ on average and with 91% of their kinetic energy on Y, have a Grüneisen parameter of 0.78, and add 1.6 × 10⁻⁶/K to the mean coefficient. For the middle third (313 cm⁻¹ on average, 75% on O, which may mix unlike modes) those are 1.76 and 3.1, and for the highest (474 cm⁻¹, 96% on O) 1.45 and 2.1. In our test, a finer set of wavevectors typically moved such a parameter by under 0.1, but by up to 0.4, and a frequency by up to 6%. Modes with a negative Grüneisen parameter cancel 2% of what the rest adds.", "Zero-point motion changes the static crystal's volume by +0.63%, and warming to 300 K by a further +0.32%, which makes 14.79 Å³ per atom. That takes the bulk modulus from the static crystal's 148.8 GPa to 143.6. The heat capacity at 300 K is 20.3 J/(K·mol of atoms) at constant volume, and 20.5 at constant pressure.", "The calculated modes' frequencies follow, in cm⁻¹ at the volume of 0 K, with each one's Grüneisen parameter under an even pressure in brackets. At H: 2 × 97 (−0.07), 3 × 99 (−0.10), 3 × 110 (−0.70), 111 (0.94), 116 (0.69), 2 × 120 (0.87), 3 × 121 (0.74), 3 × 139 (0.54), 2 × 139 (0.69), 3 × 170 (1.52), 177 (1.21), 3 × 183 (1.36), 3 × 190 (1.34), 3 × 194 (1.06), 207 (0.98), 3 × 226 (1.35), 3 × 233 (1.14), 2 × 252 (1.31), 2 × 258 (1.46), 266 (1.96), 3 × 269 (2.02), 278 (1.53), 2 × 283 (1.78), 3 × 286 (1.73), 3 × 302 (2.14), 3 × 309 (1.50), 2 × 320 (2.00), 3 × 322 (1.65), 2 × 332 (1.70), 3 × 339 (1.91), 3 × 353 (1.98), 361 (1.27), 2 × 363 (1.53), 3 × 365 (1.65), 372 (2.27), 3 × 383 (1.51), 3 × 384 (1.43), 3 × 399 (1.81), 3 × 411 (0.79), 417 (1.76), 424 (1.07), 2 × 436 (1.89), 3 × 453 (1.72), 3 × 460 (1.78), 2 × 464 (1.82), 3 × 505 (1.03), 541 (1.36), 3 × 544 (1.35), 3 × 551 (1.38), 3 × 573 (1.21), 3 × 596 (1.37).", "In DFT the crystal is stable at the wavevectors that were calculated, near the volume that zero-point motion gives it, and hasn't been tested elsewhere. It is stable throughout the zone in the learned potentials PET-OMAD, PET-MAD and PET-OMat, on structures that the potentials relaxed and DFT didn't. Left out are defects, melting and other changes of phase, and any anharmonicity beyond the modes' shift with strain."], "on_the_method": {"caveats": ["The wavevectors were chosen by the learned potentials PET-OMAD and PET-MAD, which give 6.9 and 6.6 × 10⁻⁶/K for the mean coefficient, on structures that the potentials relaxed and DFT didn't. In our tests on smaller cells such a set typically missed a denser one's mean coefficient by 1%, and one time in ten by 4%.", "For the middle third (313 cm⁻¹ on average, 75% on O, which may mix unlike modes) those are 1.76 and 3.1, and for the highest (474 cm⁻¹, 96% on O) 1.45 and 2.1. In our test, a finer set of wavevectors typically moved such a parameter by under 0.1, but by up to 0.4, and a frequency by up to 6%."]}}, "run_times": {"this_calculation": ["PBEsol single point, 16 runs (40 atoms): from 6 s (3×3×3 k-mesh) to 29 s (4×4×4 k-mesh) on 4 vCPUs, summing to 3.3 min.", "PBEsol single point, 12 runs (80 atoms, 12 k-points): 20 to 75 s each on 16 vCPUs, summing to 8.0 min.", "PBEsol relaxation (40 atoms, 3×3×3 k-mesh, 5 steps): 25 s on 16 vCPUs (Intel Xeon).", "The learned potential PET-OMAD, relaxation, and quasi-harmonic phonons in supercells (40-atom unit cell): 2.2 min on 16 vCPUs (AMD EPYC).", "The learned potential PET-MAD, relaxation, and quasi-harmonic phonons in supercells (40-atom unit cell): 3.7 min on 16 vCPUs (AMD EPYC).", "The learned potential PET-OMat, relaxation, and quasi-harmonic phonons in supercells (40-atom unit cell): 2.2 min on 16 vCPUs (AMD EPYC).", "Together these used 4.6 vCPU-hours."]}}